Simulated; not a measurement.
{"formula": "NiSb3", "space_group": "Im-3", "property": "Mössbauer parameters", "of": {"nucleus": "121Sb"}, "method": {"name": "r²SCAN", "program": "dft", "known_error": "In our tests its isomer shifts missed 16 measured ones by 0.5 mm/s on average, and its quadrupole couplings missed 83 measured ones of various elements, three of them Sb's, by 10% in the median."}, "notes": ["The parameters are for atoms at rest. Velocities are for the γ ray of 37.13 keV. The coupling is eQVzz, for the ground level's tabulated quadrupole moment Q of −543 mb (Stone, IAEA, INDC(NDS)-0833, 2021).", "The isomer shift is against InSb, from the density at the nucleus by a straight line that is fitted to the measured shifts of 16 sites. In our tests that line put InSb itself at +0.47 mm/s, and not at zero. How well it ranks similar crystals hasn't been tested.", "Spin–orbit coupling is left out, which can move the gradients at and beside Sb. In our tests it moved some heavy elements' by next to nothing, and Bi's in Bi₂Se₃ by over half.", "Where the asymmetry is near 1, the signs and Vzz's axis say little."], "values": {"sites": {"Sb": {"isomer_shift_mm_per_s": -1.57, "quadrupole_coupling_mm_per_s": 4.4, "Vzz_1e21_V_per_m2": -10.0, "asymmetry": 0.85, "Vzz_axis": "along ⟨100⟩"}}}, "structure": {"cell": {"a": 9.187}, "sites": [["Ni", "8c", 0.25, 0.25, 0.25], ["Sb", "24g", 0, 0.1585, 0.3373]], "relaxed_in": "r²SCAN", "starting_structure": "a calculated one from the Materials Project"}, "ground_state": {"method": "r²SCAN", "program": "dft", "energy_above_hull_meV_per_atom": 15, "magnetic_order": "none"}, "notes_on_the_results": {"notes": ["By Löwdin's projections, Sb's valence shell holds 1.77 s and 3.29 p electrons, of which the p orbital along the axis of Vzz holds 1.18 electrons, and the two across it 1.06 each on average. These counts move charge from anions to cations, so they compare only between sites with like neighbours, and to about 0.03 electron. In our tests an imbalance of under 0.2 electron followed the gradient poorly. In a few test crystals an s electron was worth about −19 mm/s of shift, and a p electron +1."]}, "run_times": {"this_property": ["r²SCAN single point with electric field gradients (16 atoms, 8×8×8 k-mesh): 10 s on 16 vCPUs (AMD EPYC).", "r²SCAN single point with electric field gradients (16 atoms, 256 k-points): 21 s on 4 vCPUs (AMD EPYC).", "r²SCAN single point (16 atoms, 256 k-points): 36 s on 4 vCPUs (AMD EPYC).", "Together these used 6.5 vCPU-minutes."]}}